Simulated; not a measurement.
{"formula": "SrTa2O6", "space_group": "Pnma", "property": "the band gap as a Kohn–Sham gap plus an explicit derivative discontinuity", "method": {"name": "the GLLB-SC potential, starting from the crystal as relaxed in r²SCAN", "program": "GPAW 26.7.0", "run_in": "GLLB-SC", "in_general": "Kuisma and colleagues' potential (2010) models exact exchange, and jumps when an electron is added. It runs self-consistently on the ground state's structure, in any antiferromagnetic order, without spin–orbit coupling. Against measured gaps (Tran and Blaha's list, 2017), at measured cells, ours err by 0.35 eV without bias for 29 common s–p semiconductors. They average 0.8 eV too high for 19 wide-gap insulators, and 0.9 too low for four copper(I) compounds. GPAW gives the levels and the discontinuity, and our own scripts find the band edges. Any check in JDFTx uses pseudopotentials from an atomic solver of our own, since it can't read GPAW's files."}, "structure": {"cell": {"a": 11.044, "b": 7.638, "c": 5.625}, "sites": [["Sr", "4c", 0.0394, 0.25, 0.0378], ["Ta", "8d", 0.1426, 0.5043, 0.5354], ["O", "4c", 0.1461, 0.25, 0.4695], ["O", "4c", 0.3702, 0.25, 0.1384], ["O", "8d", 0.0242, 0.5337, 0.2819], ["O", "8d", 0.2134, 0.0489, 0.859]], "relaxed_in": "r²SCAN", "starting_structure": "a measured one from the Crystallography Open Database"}, "values": {"band_gap_in_GLLB-SC_in_eV": 5.86, "excess_of_the_least_direct_gap_over_the_band_gap_in_GLLB-SC_in_eV": 0}, "notes_on_the_results": {"notes": ["Band gap in GLLB-SC, by GPAW, on the structure that r²SCAN gave: 5.86 eV, direct, at Γ.", "The Kohn–Sham levels lie 4.60 eV apart, and the derivative discontinuity raises the empty ones by 1.26 eV.", "Band gap in r²SCAN itself, by our DFT code in the ground state: 3.83 eV, direct, at Γ."]}, "run_times": {"this_calculation": ["GPAW, GLLB-SC ground state and band-edge search (36 atoms, 24 k-points): 59 min on 16 vCPUs (AMD EPYC)."]}}